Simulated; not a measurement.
{"formula": "KPb2F5", "space_group": "Cmcm", "property": "effective masses", "method": {"name": "r²SCAN without spin–orbit coupling or phonons, as the bare bands' conductivity masses, averaged over each edge's carriers at 300 K", "program": "The DFT code and BoltzTraP2 26.3.1", "known_error": "Without spin–orbit coupling, masses in compounds of Tl, Pb, Bi, Po or At can be far off, and in our tests on two lead chalcogenides were about four times the measured ones or more."}, "notes": ["A carrier's mass is the harmonic mean over directions.", "The distance to the next band is the least at one k-point, among the states within 0.1 eV of the edge.", "Spin–orbit coupling on its heavy atoms can change the masses markedly.", "Coordinates of k are in the reciprocal axes of the conventional cell.", "The remaining notes are on the crystal's structure and ground state.", "Without spin–orbit coupling, the gap in r²SCAN of a halide of Tl or Pb is typically about 10% too narrow.", "With spin–orbit coupling a gap in r²SCAN is usually too narrow, so it needn't be nearer the real one than the gap without."], "values": {"electron_mass_mₑ": 1.1, "electron_masses_by_direction_mₑ": {"along a": 0.57, "along b": 1.5, "along c": 3.0}, "electron_density_of_states_mass_mₑ": 2.0, "effective_density_of_conduction_states_at_300_K_per_cm3": 7.1e+19, "conduction_bottom_at": "zone-boundary point k = (0.5, 0.5, 0)", "distance_to_the_next_conduction_band_eV": 0.0, "hole_mass_mₑ": 1.7, "hole_masses_by_direction_mₑ": {"along a": 1.0, "along c": 1.3, "along b": 18}, "hole_density_of_states_mass_mₑ": 3.5, "effective_density_of_valence_states_at_300_K_per_cm3": 1.6e+20, "valence_top_at": "near k = (0.46, 0, 0)", "distance_to_the_next_valence_band_eV": 0.15}, "structure": {"cell": {"a": 4.68, "b": 12.439, "c": 12.79}, "sites": [["K", "4c", 0, 0.1875, 0.25], ["Pb", "8f", 0, 0.1384, 0.5673], ["F", "4c", 0, 0.7897, 0.25], ["F", "8f", 0, 0.0506, 0.0997], ["F", "8f", 0, 0.2982, 0.0602]], "relaxed_in": "r²SCAN", "starting_structure": "a calculated one from the Alexandria database"}, "ground_state": {"method": "r²SCAN", "program": "dft", "energy_above_hull_meV_per_atom": 72, "magnetic_order": "none"}, "notes_on_the_results": {"notes": ["The valence band comes within 0.02 eV of its top at the zone-boundary point k = (0.5, 0.5, 0) too."]}, "run_times": {"this_property": ["r²SCAN single point with band energies, 6 runs (16 atoms, 24 k-points): from 12 s (bands at 40 k-points) to 32 s (bands at 320 k-points) on 16 vCPUs, summing to 2.1 min.", "r²SCAN single point with band energies (16 atoms, 24 k-points, bands at 1 k-point): 18 s on 4 vCPUs (Intel Xeon).", "BoltzTraP2, band interpolation and Boltzmann transport (16 atoms, 6 bands, 569 irreducible k-points): 14 s on 4 vCPUs (AMD EPYC).", "Together these used 35 vCPU-minutes."]}}